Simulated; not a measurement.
{"formula": "NbFe2Ni", "space_group": "P4/mmm", "property": "electric field gradients and quadrupole couplings", "method": {"name": "r²SCAN", "program": "our DFT code", "known_error": "In our tests on 74 crystals, none a known magnet or with a U, 83 quadrupole couplings lay typically 10% from the measured ones, but small ones can be far off, and in four salts with nearly degenerate d orbitals Fe's Mössbauer splittings were mostly 1.6 to 3 times too large."}, "notes": ["The gradients are for atoms at rest. Vzz is the tensor's principal value of largest size. A coupling is the size of eQVzz/h, for the isotope's tabulated quadrupole moment Q (Stone, IAEA, INDC(NDS)-0833, 2021).", "The gradient at Ni is less sure than the known error says. In our repeats of gradients over 0.3 × 10²¹ V/m² that passed our other checks, our DFT code's and VASP's sizes differed by over a quarter at 17 of 48 sites of Ni and 12 of 44 of Ir, against 4% of all others.", "The gradients are those of the magnetic state, whose order, uneven filling of the orbitals or slight distortion can give a site a gradient or an asymmetry that the structure's symmetry forbids. Where it makes a site's atoms differ, the largest is given. An NQR line leaves out the hyperfine field of that order, which would split it.", "The remaining notes are on the crystal's structure and ground state.", "r²SCAN puts the magnetic metals Cr, Fe and Co too low in energy beside many of their compounds, so one that has been made can seem unstable, most of all where that element is among its competing phases.", "r²SCAN can give a metal moments that are too large, or that the real one lacks, and can choose the wrong order."], "caution": "Some of these results are doubtful; see the notes after them.", "values": {"sites": {"Nb": {"Vzz_1e21_V_per_m2": -0.17, "asymmetry": 0.0, "Vzz_axis": "along c", "isotope": "93Nb", "quadrupole_coupling_size_MHz": 1.33, "highest_NQR_line_MHz": 0.221}, "Fe": {"Vzz_1e21_V_per_m2": -2.74, "asymmetry": 0.29}, "Ni": {"Vzz_1e21_V_per_m2": -1.44, "asymmetry": 0.0, "isotope": "61Ni", "quadrupole_coupling_size_MHz": 5.64, "highest_NQR_line_MHz": 2.82}}}, "structure": {"cell": {"a": 3.667, "c": 3.733}, "sites": [["Nb", "1a", 0, 0, 0], ["Fe", "2e", 0, 0.5, 0.5], ["Ni", "1c", 0.5, 0.5, 0]], "relaxed_in": "r²SCAN", "starting_structure": "a calculated one from the Alexandria database"}, "ground_state": {"method": "r²SCAN", "program": "our DFT code", "energy_above_hull_meV_per_atom": 133, "magnetic_order": "ferrimagnetic"}, "notes_on_the_results": {"notes": ["At Nb, a coarser mesh of k-points changes the gradient by 9%.", "By Löwdin's projections, Nb's d orbitals hold 4.49 electrons, and dxy + dx²−y² − (dxz + dyz)/2 − dz² is −0.01, with z along the axis of Vzz. These counts move charge from anions to cations, so they compare only between sites with like neighbours, and to about 0.03 electron. A positive imbalance makes Vzz more positive, but uneven p orbitals, which aren't counted, often outweigh it.", "At Fe and Ni, a coarser mesh of k-points may change the gradient by up to a quarter, or by 0.04 × 10²¹ V/m² where it is small."]}, "run_times": {"this_property": ["Our DFT code, r²SCAN single point with electric field gradients, 2 runs (4 atoms, spin-polarised): 28 s (7,680 k-points) and 94 s (20,102 k-points) on 16 vCPUs.", "Our DFT code, r²SCAN single point (4 atoms, 4,056 k-points, spin-polarised): 2.7 min on 4 vCPUs (Intel Xeon).", "Together these used 43 vCPU-minutes."]}}